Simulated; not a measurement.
{"formula": "K2TeO3", "space_group": "P-3", "property": "phonon spectrum", "method": {"name": "harmonic phonons by finite displacements in r²SCAN", "program": "The DFT code for the forces and phonopy 4.13 for the interpolation, with our own scripts for the force constants and sums", "known_error": "In our tests of r²SCAN on insulators without moments, the highest optical frequency at Γ, without any longitudinal shift, was typically 1.3% from the measured one (91 crystals) and the entropy at 298 K 1.2% (62), with nine in ten within about 6 and 4%, but one soft polar mode was 30% too low."}, "notes": ["The force constants are from frozen waves at 4 distinct wavevectors, on a superlattice that is at least 12 Å across.", "The LO–TO splitting is from Born charges and ε∞ found by perturbation theory with r²SCAN.", "The optical frequencies at Γ are without the shift of the longitudinal modes.", "The sums over the modes are given whether or not the crystal survives to each temperature, and leave out anharmonicity and thermal expansion.", "An instability between the calculated wavevectors could be missed, as could a weak one to a uniform strain.", "The Debye temperature is that of a Debye spectrum with the same mean frequency, and can lie far from the usual one, which rests on the sound waves.", "The dispersion's lines are in the reciprocal axes of the conventional cell, and run from Γ up to the wave that doubles the primitive cell. A point with * is interpolated, which is least sure for the lowest branches, and can make a real mode imaginary. At ζ = 0 the longitudinal modes have their shift for that direction.", "The values leave out spin–orbit coupling.", "The remaining notes are on the crystal's structure and ground state.", "The gap in r²SCAN is typically 20 to 30% too narrow, by our tests."], "structure": {"cell": {"a": 6.293, "c": 7.045}, "sites": [["K", "1a", 0, 0, 0], ["K", "1b", 0, 0, 0.5], ["K", "2d", "1/3", "2/3", 0.1211], ["Te", "2d", "1/3", "2/3", 0.6419], ["O", "6g", 0.1058, 0.3792, 0.7635]], "relaxed_in": "r²SCAN", "starting_structure": "a measured one from the Crystallography Open Database"}, "values": {"has_imaginary_modes": false, "highest_frequency_cm-1": 772, "optical_frequencies_at_gamma_cm-1": [72, 72, 93, 95, 95, 98, 98, 104, 110, 110, 127, 131, 131, 135, 140, 140, 147, 154, 154, 156, 177, 302, 302, 306, 306, 326, 359, 715, 715, 715, 715, 759, 765], "highest_longitudinal_frequency_at_gamma_cm-1": 772, "frequencies_at_zone_boundary_cm-1": {"M": [30, 51, 58, 60, 69, 74, 77, 82, 92, 92, 107, 112, 121, 124, 132, 136, 142, 149, 152, 156, 158, 164, 167, 174, 303, 306, 311, 319, 336, 345, 715, 720, 726, 759, 762, 762], "L": [38, 48, 64, 67, 72, 72, 89, 89, 92, 95, 106, 114, 120, 127, 127, 138, 139, 145, 151, 152, 156, 161, 172, 180, 303, 304, 307, 312, 344, 349, 718, 718, 733, 742, 760, 764], "A": [42, 42, 46, 46, 62, 94, 98, 98, 105, 105, 115, 115, 120, 127, 127, 130, 138, 143, 143, 146, 149, 149, 154, 193, 302, 302, 307, 307, 364, 366, 714, 714, 716, 716, 765, 771]}, "dispersion_cm-1": {"(ζ, 0, 0)": {"ζ = 0": [0, 0, 0, 72, 72, 93, 95, 95, 98, 104, 105, 110, 115, 127, 131, 131, 135, 140, 147, 147, 154, 156, 177, 186, 303, 306, 306, 318, 326, 359, 715, 715, 715, 759, 765, 767], "ζ = 1/4*": [27, 29, 55, 68, 73, 80, 82, 87, 93, 99, 108, 110, 116, 123, 131, 133, 137, 141, 146, 154, 160, 165, 173, 178, 305, 305, 309, 319, 329, 354, 714, 718, 719, 760, 763, 765], "ζ = 1/2": [30, 51, 58, 60, 69, 74, 77, 82, 92, 92, 107, 112, 121, 124, 132, 136, 142, 149, 152, 156, 158, 164, 167, 174, 303, 306, 311, 319, 336, 345, 715, 720, 726, 759, 762, 762]}, "(ζ, ζ, 0)": {"ζ = 0": [0, 0, 0, 72, 72, 93, 95, 95, 98, 104, 105, 110, 115, 127, 131, 131, 135, 140, 147, 147, 154, 156, 177, 186, 303, 306, 306, 318, 326, 359, 715, 715, 715, 759, 765, 767], "ζ = 1/3*": [46, 46, 52, 62, 62, 70, 77, 81, 81, 105, 111, 111, 122, 132, 132, 143, 144, 144, 152, 152, 154, 164, 164, 171, 306, 307, 315, 315, 340, 340, 721, 721, 723, 759, 761, 761], "ζ = 1/2": [30, 51, 58, 60, 69, 74, 77, 82, 92, 92, 107, 112, 121, 124, 132, 136, 142, 149, 152, 156, 158, 164, 167, 174, 303, 306, 311, 319, 336, 345, 715, 720, 726, 759, 762, 762]}, "(0, 0, ζ)": {"ζ = 0": [0, 0, 0, 72, 72, 93, 95, 95, 98, 98, 104, 110, 110, 131, 131, 134, 135, 140, 140, 147, 154, 154, 164, 202, 303, 303, 306, 306, 359, 370, 715, 715, 715, 715, 765, 772], "ζ = 1/4*": [22, 22, 40, 63, 63, 96, 97, 97, 102, 102, 111, 113, 113, 129, 129, 131, 138, 142, 142, 146, 152, 152, 160, 198, 302, 302, 307, 307, 361, 369, 714, 714, 715, 715, 765, 772], "ζ = 1/2": [42, 42, 46, 46, 62, 94, 98, 98, 105, 105, 115, 115, 120, 127, 127, 130, 138, 143, 143, 146, 149, 149, 154, 193, 302, 302, 307, 307, 364, 366, 714, 714, 716, 716, 765, 771]}}, "density_of_states": {"bin_width_cm-1": 40, "percent_of_modes": [2, 15, 18, 24, 8, 0, 0, 11, 5, 0, 0, 0, 0, 0, 0, 0, 0, 5, 6, 6]}, "mean_frequency_cm-1": 251, "mean_frequency_by_element_cm-1": {"K": 126, "Te": 171, "O": 362}, "debye_temperature_of_the_mean_frequency_K": 482, "widest_gap_cm-1": 344, "branch_groups": [{"branches": 24, "range_cm-1": [0, 202], "kinetic_energy_percent": {"K": 50, "O": 30, "Te": 20}}, {"branches": 4, "range_cm-1": [301, 319], "kinetic_energy_percent": {"O": 93}}, {"branches": 2, "range_cm-1": [326, 370], "kinetic_energy_percent": {"O": 84, "Te": 15}}, {"branches": 6, "range_cm-1": [714, 772], "kinetic_energy_percent": {"O": 89, "Te": 11}}], "zero_point_energy_meV_per_atom": 46.8, "vibrational_free_energy_meV_per_atom": {"50 K": 46, "100 K": 42, "200 K": 23, "298 K": -6, "600 K": -132, "1000 K": -356}, "vibrational_entropy_J_per_K_mol_atoms": {"50 K": 4.4, "100 K": 12.1, "200 K": 23.7, "298 K": 31.7, "600 K": 47.5, "1000 K": 59.8}, "isochoric_heat_capacity_J_per_K_mol_atoms": {"50 K": 7.9, "100 K": 14.2, "200 K": 19.0, "298 K": 21.2, "600 K": 23.7, "1000 K": 24.5}, "isochoric_specific_heat_at_298_K_J_per_g_K": 0.501, "mean_on_site_force_constant_N_per_m": {"K": 41, "Te": 551, "O": 188}, "rms_displacement_along_one_axis_at_298_K_Å": {"K": 0.146, "Te": 0.115, "O": 0.164}, "rms_displacement_along_one_axis_at_0_K_Å": {"K": 0.063, "Te": 0.041, "O": 0.076}, "rms_displacement_by_axis_at_298_K_Å": {"K": {"c": 0.135, "perpendicular to c": 0.151}, "Te": {"c": 0.107, "perpendicular to c": 0.118}, "O": {"c": 0.179, "perpendicular to c": 0.156}}}, "ground_state": {"method": "r²SCAN", "program": "dft", "energy_above_hull_meV_per_atom": 0, "magnetic_order": "none"}, "notes_on_the_results": {"notes": ["The zone's boundary is listed only where a wave doubles the cell. The softest mode there has 41% of its kinetic energy on K, 36% on O and 23% on Te, and moves the atoms mostly perpendicular to c. O moves furthest."]}, "run_times": {"this_property": ["r²SCAN single point, 15 runs (12 atoms, 4×4×4 k-mesh): 9 to 16 s each on 4 vCPUs (AMD EPYC), summing to 3.6 min.", "r²SCAN single point, 45 runs (24 atoms, 32 k-points): 6 to 16 s each on 16 vCPUs (AMD EPYC), summing to 8.7 min.", "r²SCAN DFPT permittivity and Born charges with their ground state (12 atoms, 4×4×4 k-mesh, further k-points of its own for the field's response): 9 s on 16 vCPUs (AMD EPYC).", "phonopy, phonon spectrum and thermal properties from given force constants (12 atoms): 12 s on 4 vCPUs (Intel Xeon).", "phonopy, phonon density of states from given force constants (12 atoms): 6 s on 4 vCPUs (Intel Xeon).", "phonopy, phonon dispersion from given force constants (12 atoms): 3 s on 4 vCPUs (Intel Xeon).", "Together these used 2.6 vCPU-hours."]}}